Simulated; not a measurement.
{"formula": "ErCo2B2", "space_group": "I4/mmm", "property": "Bader charges", "method": {"name": "r²SCAN, with Bader's analysis of the density", "program": "our DFT code", "known_error": "In our tests on ten compounds of lanthanides with 4f in the core, our DFT code's charge on the lanthanide was 0.03 to 0.08 e higher than VASP's, and no other element's differed by more."}, "notes": ["A Bader charge is not an oxidation state: in a salt it's usually smaller, and in an alloy it also counts how the atoms share the space.", "Our own script averages the atoms' charges, and gives any maximum of the density on a bond between two like atoms of a non-metal or metalloid to those atoms.", "Electrons between the atoms, as in an electride, count as an atom's unless the density has a maximum there.", "The remaining notes are on the crystal's structure and ground state.", "Er is calculated as trivalent, with its 4f electrons held in the core, so their moment and levels are left out. Its PAW file is pslibrary's, regenerated with an added f projector that was set by agreement with VASP."], "caution": "The crystal's structure or ground state is in some doubt; see the notes after the results.", "structure": {"cell": {"a": 3.518, "c": 9.193}, "sites": [["Er", "2a", 0, 0, 0], ["Co", "4d", 0, 0.5, 0.25], ["B", "4e", 0, 0, 0.3501]], "relaxed_in": "r²SCAN", "starting_structure": "a calculated one from the Materials Project"}, "values": {"mean_charges_e": {"Er": 1.7, "Co": -0.22, "B": -0.62}, "mean_basin_volumes_Å3": {"Er": 13.9, "Co": 11.0, "B": 10.5}}, "ground_state": {"method": "r²SCAN", "program": "our DFT code", "energy_above_hull_meV_per_atom": 0, "magnetic_order_without_4f_moments": "none"}, "notes_on_the_results": {"notes": ["The remaining notes are on the crystal's structure and ground state.", "Learned potentials relaxed some other structures of this formula and put them higher, and DFT didn't calculate them, so one may still be lower."]}, "run_times": {"this_property": ["Our DFT code, r²SCAN single point with Bader charges (5 atoms, 1,600 k-points): 17 s on 4 vCPUs (AMD EPYC)."]}}